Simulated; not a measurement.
{"formula": "MgCu5", "space_group": "P-62m", "property": "electric field gradients and quadrupole couplings", "method": {"name": "r²SCAN", "program": "dft", "known_error": "In our tests on 74 crystals, 83 quadrupole couplings of various elements lay typically 10% from the measured ones, and within 25% four times in five, though small ones can be far off."}, "notes": ["The gradients are for atoms at rest. Vzz is the tensor's principal value of largest size. A coupling is the size of eQVzz/h, for the isotope's tabulated quadrupole moment Q (Stone, IAEA, INDC(NDS)-0833, 2021). A site's number counts its element's sites in the structure's order."], "caution": "Some of these results are doubtful; see the notes after them.", "values": {"sites": {"Mg": {"Vzz_1e21_V_per_m2": 0.34, "asymmetry": 0.0, "isotope": "25Mg", "quadrupole_coupling_size_MHz": 1.65, "highest_NQR_line_MHz": 0.494}, "Cu1": {"Vzz_1e21_V_per_m2": -2.21, "asymmetry": 0.0, "Vzz_axis": "along c", "isotope": "63Cu", "quadrupole_coupling_size_MHz": 11.8, "highest_NQR_line_MHz": 5.89}, "Cu2": {"Vzz_1e21_V_per_m2": -1.72, "asymmetry": 0.15, "Vzz_axis": "at right angles to c (towards a neighbouring Cu)", "isotope": "63Cu", "quadrupole_coupling_size_MHz": 9.17, "highest_NQR_line_MHz": 4.6}}}, "structure": {"cell": {"a": 4.537, "c": 4.199}, "sites": [["Mg", "1a", 0, 0, 0], ["Cu", "2c", "1/3", "2/3", 0], ["Cu", "3g", 0.3607, 0, 0.5]], "relaxed_in": "r²SCAN", "starting_structure": "a calculated one from the Alexandria database"}, "ground_state": {"method": "r²SCAN", "program": "dft", "energy_above_hull_meV_per_atom": 52, "magnetic_order": "none"}, "notes_on_the_results": {"notes": ["By Löwdin's projections, Cu1's d orbitals hold 9.83 electrons, and dxy + dx²−y² − (dxz + dyz)/2 − dz² is +0.01, with z along the axis of Vzz; Cu2's d orbitals hold 9.82 electrons, and dxy + dx²−y² − (dxz + dyz)/2 − dz² is 0.00, with z along the axis of Vzz. These counts move charge from anions to cations, so they compare only between sites with like neighbours, and to about 0.03 electron. A positive imbalance makes Vzz more positive, but uneven p orbitals, which aren't counted, often outweigh it.", "At Mg, a coarser mesh of k-points may change the gradient by up to a quarter, or by 0.04 × 10²¹ V/m² where it is small."]}, "run_times": {"this_property": ["r²SCAN single point with electric field gradients, 2 runs (6 atoms): 32 s (2,940 k-points) and 68 s (6,480 k-points) on 4 vCPUs.", "r²SCAN single point (6 atoms, 1,452 k-points): 23 s on 4 vCPUs (AMD EPYC).", "Together these used 8.2 vCPU-minutes."]}}